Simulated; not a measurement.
{"material": "amorphous Sb₁₃As₆Ge₆Se₇₅", "nominal_atomic_percent": {"As": 6.0, "Ge": 6.0, "Sb": 13.0, "Se": 75.0}, "how_its_cells_were_made": "A learned potential (a NEP) cooled 6 melts of about 100 atoms (starting temperature 1200 K) at 0.7 K/ps, under 0.3 GPa, and another, PET-MAD, annealed them. VASP, in r²SCAN+rVV10 without spin, then relaxed each glass's atoms and volume at 0 K. The melts were cooled under a load, which was chosen to bring six trial glasses near their measured densities. So fast a quench leaves more disorder than a real glass has, and the composition may really crystallise or unmix.", "cells": 6, "density": {"method": "The volume that VASP's r²SCAN+rVV10 gave after the learned potential's quench.", "known_error": "It was about 4% under the measured density in 32 chalcogenide glasses and films.", "g_per_cm3": 4.59}, "thermal_conductivity": {"method": "Calculated by the harmonic theory of Allen and Feldman, in r²SCAN+rVV10 without spin, by our plane-wave PAW DFT code. That relaxed each cell's atoms again at its volume, to 0.003 eV/Å, and found its force constants by perturbation theory, at 300 eV and Γ. They were interpolated to 4×4×4 wavevectors, with the long-ranged forces of the Born charges. Those forces are left out in cells 3, 4 and 6, where the filled and empty levels at that k-point, which may be a defect's, lie within 0.5 eV, and the levels there are smeared by 0.05 eV. A mode's diffusivity sums its couplings to the others by the heat flux, and we gave that sum's delta function a Gaussian's standard deviation of 0.33 to 0.37 meV, which is four spacings of the lower half of the modes. The modes have Bose–Einstein statistics, and the structure is frozen at every temperature. Anharmonicity, the long free paths of sound waves, any electrons' heat and a film's interfaces are left out.", "known_error": "It usually reads low, and it failed its check on changes. For about 35 chalcogenide glasses and films at room temperature, it gave a median of about 0.75 of the measured value, and 0.6 to 1.15 for eight in ten. Most bulk selenides read about 0.7, as did Ge₂Sb₂Te₅, the best-measured film, while one laboratory's films and two Te-rich glasses mostly read high. It followed the changes among bulk Ge–Ga–Se glasses, but among like tellurides it did worse than assuming none. Other temperatures are unchecked, and many such glasses soften or crystallise below 600 K.", "numerical_tests": "In tests on about ten chalcogenide cells, another k-point moved the value at 300 K by up to 4%, and the recommended 500 eV by about 1% at most. Leaving out the Born charges' forces lowered it by 2 to 6%. VASP's force constants, with our own sum, gave 7% more in one cell. Twice the atoms moved GeSe₂'s by −1 ± 3%.", "cautions": ["Some of these results are doubtful; see the notes after them."], "at_300_k_w_per_m_k": 0.14, "its_standard_error_over_the_cells": 0.002, "by_cell_at_300_k_w_per_m_k": {"1": 0.135, "2": 0.138, "3": 0.148, "4": 0.136, "5": 0.143, "6": 0.138}, "thermal_diffusivity_at_300_k_mm2_per_s": 0.107, "by_temperature_w_per_m_k": {"100 K": 0.129, "150 K": 0.135, "200 K": 0.138, "250 K": 0.139, "300 K": 0.14, "400 K": 0.14, "500 K": 0.141, "600 K": 0.141}, "notes_on_the_results": {"cautions": ["In cells 3 and 5, some interpolated modes away from Γ are imaginary, and are left out."]}}, "minimum_thermal_conductivity": {"method": "Cahill and Pohl's formula, for comparison, with the speeds of sound from Voigt's averages of VASP's r²SCAN+rVV10 elastic constants. For those a learned potential proposed how the ions follow a strain.", "known_error": "It reads high. For about 35 chalcogenides, the value at 300 K was a median 1.3 times the measured one, and 1.1 to 2.1 for eight in ten. Such cells' Young's moduli average about 14% under the measured ones, so the speeds are probably a little low.", "longitudinal_and_transverse_speeds_km_per_s": [2.12, 1.13], "at_300_k_w_per_m_k": 0.25, "at_high_temperature_w_per_m_k": 0.25}, "thermodynamics": {"method": "Our harmonic sums over the same r²SCAN+rVV10 modes of our DFT code, at constant volume.", "known_error": "They weren't checked against measurements. They leave out anharmonicity, expansion, the glass transition and the configurational entropy.", "heat_capacity_j_per_g_k": {"100 K": 0.216, "150 K": 0.252, "200 K": 0.27, "250 K": 0.279, "300 K": 0.284, "400 K": 0.29, "500 K": 0.292, "600 K": 0.294}, "vibrational_entropy_at_300_k_j_per_k_and_mole_of_atoms": 43.7, "zero_point_energy_mev_per_atom": 24.4}, "vibrations": {"method": "Our sums over the same harmonic r²SCAN+rVV10 modes and Allen–Feldman diffusivities of our DFT code, with the cells pooled. A participation ratio is 1 where all atoms share a mode's energy equally.", "known_error": "They weren't checked against measurements. In four cells of various glasses, VASP's wavenumbers agreed within about 5 cm⁻¹ (root mean square). So small a cell describes the lowest band poorly, and overstates a localised mode's participation ratio.", "columns": ["per cent of the modes", "their mean diffusivity in mm²/s", "per cent of the conductivity at 300 K", "their mean participation ratio at Γ", "per cent of the infrared intensity at Γ, by the Born charges of cells 1, 2 and 5"], "by_wavenumber_per_cm": {"0 to 20": [3.5, 0.411, 13.9, 0.42, 0.3], "20 to 40": [10.3, 0.258, 25.9, 0.49, 1.5], "40 to 60": [11.8, 0.19, 21.9, 0.48, 3.1], "60 to 80": [11.4, 0.138, 15.3, 0.45, 4.3], "80 to 100": [10.4, 0.101, 10.2, 0.4, 5.1], "100 to 120": [8.5, 0.063, 5.1, 0.33, 6.1], "120 to 140": [5.3, 0.033, 1.7, 0.18, 4.3], "140 to 160": [2.0, 0.014, 0.3, 0.07, 4.2], "160 to 180": [2.7, 0.02, 0.5, 0.08, 11.3], "180 to 200": [6.0, 0.03, 1.6, 0.13, 15.2], "200 to 220": [6.6, 0.022, 1.3, 0.13, 13.0], "220 to 240": [5.7, 0.016, 0.8, 0.1, 10.1], "240 to 260": [5.6, 0.012, 0.6, 0.1, 5.7], "260 to 280": [6.8, 0.012, 0.7, 0.09, 9.5], "280 to 300": [2.7, 0.005, 0.1, 0.05, 4.9], "300 to 320": [0.9, 0.003, 0.0, 0.04, 1.5]}}, "dielectric_response": {"method": "Perturbation theory in r²SCAN+rVV10 by our DFT code, on one shifted k-point, with the ions' part from the harmonic modes at Γ. One soft mode can dominate that part in a cell, so these are medians over cells 1, 2 and 5.", "known_error": "These weren't checked against measurements, and defect levels in a quenched cell's gap can inflate them. In 99 chalcogenide cells the electronic constant was a median 6% above that of a method in VASP, and the static one 9%. In cells 1 and 5, the program warned that the k-points may be too few for this response.", "electronic_dielectric_constant": 8.35, "static_dielectric_constant": 14.1, "mean_born_charges_e": {"As": 1.72, "Ge": 2.55, "Sb": 2.83, "Se": -0.82}}, "run_times": ["r²SCAN+rVV10 relaxation, perturbation theory with a field and Allen–Feldman sums in our DFT code, 3 runs (97 to 103 atoms): 1,008 to 1,308 s each on 16 vCPUs (AMD EPYC).", "r²SCAN+rVV10 relaxation, perturbation theory and Allen–Feldman sums in our DFT code, 3 runs (97 to 103 atoms): 1,082 to 3,083 s each on 16 vCPUs (AMD EPYC)."]}